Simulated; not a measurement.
{"formula": "Cr(SO4)2", "space_group": "P1", "property": "orbital make-up of the electronic states", "method": {"name": "r²SCAN+U (U = 1 eV on Cr), with Löwdin's projections of the states", "program": "our DFT code", "known_error": "In our tests on eleven compounds of Cr to Ni, VASP's U, which acts on other orbitals than our DFT code's, gave the d states 1 to 9 points more of the valence edge, in one made the lowest empty state another band's, and moved the d states' centre up by up to 0.4 eV and the anion's p down by up to 0.6 in the five where those were compared, while another choice of orbitals often changes a share by 10 to 60% of itself."}, "notes": ["Our DFT code projects the states on free atoms' orbitals, made orthogonal by Löwdin's method, and our own script averages over energy, so counts and shares are approximate.", "A shell's centre is the mean energy of the middle 80% of its filled states, over all its element's atoms, and its marks are the means around their 10% and 90% points. Its count includes its share of the bonds, so a formally empty shell has one too.", "What a shell has below the lowest energy that is counted, as in the 2s bands of N, O and F, is left out, so its count can be short.", "Energies are from the valence-band top, and states are counted down to −12 eV. A shell may have gaps between its marks, so its centre is a mean and needn't be a level. Weight in a distant band can pull a mark far out, and the centre too.", "The U lowers the filled states of the shell that it acts on and raises the empty ones, so these figures depend on its size.", "The shares of the highest filled and the lowest empty state are means over any states that are degenerate with them. Those within 0.3 eV can differ, since a flatter band nearby can outweigh that state.", "The rest of the states lies in shells that aren't named, such as most elements' outer s, or in no orbital, as between the atoms. Most metals' empty p shells aren't projected on, so their neighbours' counts and shares take in part of that weight.", "The remaining notes are on the crystal's structure and ground state.", "In our tests on oxides, the gap in r²SCAN with a U missed measured ones by 0.5 eV on average, and was about as often too wide as too narrow.", "r²SCAN+U can choose the wrong magnetic order, or give one to a crystal that really has none.", "With a U, an order of the d orbitals can distort a crystal far more than it really does."], "caution": "The crystal's structure or ground state is in some doubt; see the notes after the results.", "values": {"filled_shells": {"Cr 3d": {"electrons_per_atom": 4.0, "centre_eV": -3.11, "lower_mark_eV": -7.7, "upper_mark_eV": -0.5}, "S 3p": {"electrons_per_atom": 1.2, "centre_eV": -6.39, "lower_mark_eV": -8.1, "upper_mark_eV": -2.8}, "O 2p": {"electrons_per_atom": 4.8, "centre_eV": -3.29, "lower_mark_eV": -7.7, "upper_mark_eV": -0.6}}, "shares_within_0.3_eV_of_the_valence_band_top_percent": {"O 2p": 77, "Cr 3d": 21, "the rest": 2}, "shares_within_0.3_eV_of_the_conduction_band_bottom_percent": {"O 2p": 62, "Cr 3d": 35, "the rest": 3}, "shares_of_the_highest_filled_state_percent": {"O 2p": 75, "Cr 3d": 23, "the rest": 2}, "shares_of_the_lowest_empty_state_percent": {"O 2p": 63, "Cr 3d": 34, "the rest": 3}, "other_spins_edge_below_the_valence_band_top_eV": 0.39, "other_spins_edge_above_the_conduction_band_bottom_eV": 2.45, "top_and_bottom_have_opposite_spins": false}, "structure": {"cell": {"a": 8.047, "b": 8.139, "c": 8.737, "alpha": 91.03, "beta": 116.88, "gamma": 119.6}, "sites": [["Cr", "1a", 0, 0, 0], ["Cr", "1a", 0.01, 0.5042, 0.5197], ["Cr", "1a", 0.4212, 0.6998, 0.1294], ["S", "1a", 0.1999, 0.316, 0.8196], ["S", "1a", 0.2258, 0.4033, 0.3225], ["S", "1a", 0.4956, 0.8779, 0.8278], ["S", "1a", 0.4989, 0.0959, 0.3106], ["S", "1a", 0.9229, 0.811, 0.3213], ["S", "1a", 0.9315, 0.6092, 0.8175], ["O", "1a", 0.027, 0.3391, 0.6757], ["O", "1a", 0.0638, 0.986, 0.4722], ["O", "1a", 0.0709, 0.2343, 0.1529], ["O", "1a", 0.077, 0.1112, 0.8253], ["O", "1a", 0.0776, 0.3789, 0.3912], ["O", "1a", 0.1637, 0.7019, 0.9792], ["O", "1a", 0.2755, 0.4397, 1], ["O", "1a", 0.2887, 0.5919, 0.2707], ["O", "1a", 0.3114, 0.0738, 0.1416], ["O", "1a", 0.3254, 0.7108, 0.6526], ["O", "1a", 0.3876, 0.374, 0.8034], ["O", "1a", 0.4196, 0.4097, 0.451], ["O", "1a", 0.4338, 0.0096, 0.8463], ["O", "1a", 0.4518, 0.0471, 0.4481], ["O", "1a", 0.5222, 0.7764, 0.973], ["O", "1a", 0.5636, 0.9669, 0.2595], ["O", "1a", 0.6818, 0.7102, 0.2812], ["O", "1a", 0.6936, 0.3038, 0.3624], ["O", "1a", 0.7128, 0.9704, 0.8389], ["O", "1a", 0.7799, 0.408, 0.7947], ["O", "1a", 0.8634, 0.7428, 0.8358], ["O", "1a", 0.9203, 0.8439, 0.1555], ["O", "1a", 0.9639, 0.6362, 0.6574], ["O", "1a", 0.9696, 0.6557, 0.3502]], "relaxed_in": "r²SCAN+U (U = 1 eV on Cr)", "starting_structure": "a calculated one from the Materials Project"}, "ground_state": {"method": "r²SCAN+U", "program": "our DFT code", "energy_above_hull_meV_per_atom": 79, "magnetic_order": "ferromagnetic"}, "notes_on_the_results": {"notes": ["The remaining notes are on the crystal's structure and ground state.", "The crystal's relaxation began in space group R3 with 33 atoms in the primitive cell, and didn't keep that symmetry.", "The electrons with a U may settle in several states, and this is the lowest that a search found in this cell."]}, "run_times": {"this_property": ["Our DFT code, r²SCAN+U single point with density of states (33 atoms, 100 k-points, 720-point k-mesh for the density of states, spin-polarised): 12 min on 16 vCPUs (AMD EPYC)."]}}